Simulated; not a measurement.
{"formula": "CrRh2Cu", "space_group": "P4/mmm", "property": "magnetic ground state among collinear orders", "method": {"name": "r²SCAN", "program": "dft", "known_error": "On metals of V to Ni other than oxides and halides in our tests, it told rightly whether a magnet has a net moment or is an antiferromagnet in 82 of 96, made strong magnets' net moments 14% too large on average, and gave moments to 13 of 22 that have no magnetic order. Its competing phases and elements may have used any of our builds. Put on one zero, their energies agreed within 0.13 meV per atom in nine of ten, but about one magnetic run in fifty ended in another state."}, "notes": ["The moments are spins alone, and a site's is that within a sphere whose radius is about 0.4 of its atom's shortest bond.", "r²SCAN puts the magnetic metals Cr, Fe and Co too low in energy beside many of their compounds, so one that has been made can seem unstable, most of all where that element is among its competing phases.", "Plain r²SCAN's moments in the antiferromagnetic metals that we tested were about right where the measured ones are large, but 1 to 2 μB too high where those are about 2 μB or less. Plain r²SCAN also gives moments, small or large, to many metals that have no magnetic order."], "caution": "Some of these results are doubtful; see the notes after them.", "values": {"magnetic_order": "antiferromagnetic", "kind_of_order_is_decided_in_this_method": true, "net_moment_μB_per_formula_unit": 0.0, "site_moments_μB": {"Cr": [2.6, -2.6]}, "list_of_orders": [{"order": "the ground state's order (spins opposed in all of the Cr–Cr pairs at 2.71 Å and half at 7.14 Å)", "energy_meV_per_magnetic_atom": -221}, {"order": "spins opposed in all of the Cr–Cr pairs at 2.71 Å and none at 7.14 Å", "energy_meV_per_magnetic_atom": -221}, {"order": "spins opposed in all of the Cr–Cr pairs at 2.71 Å and all at 7.14 Å", "energy_meV_per_magnetic_atom": -211}, {"order": "spins opposed in half of the Cr–Cr pairs at 2.71 Å and all at 7.14 Å", "energy_meV_per_magnetic_atom": -121}, {"order": "parallel spins", "energy_meV_per_magnetic_atom": 0}]}, "structure": {"cell": {"a": 2.708, "c": 7.138}, "sites": [["Cr", "1a", 0, 0, 0], ["Rh", "2h", 0.5, 0.5, 0.2484], ["Cu", "1b", 0, 0, 0.5]], "relaxed_in": "r²SCAN", "starting_structure": "a calculated one from the Alexandria database"}, "ground_state": {"method": "r²SCAN", "program": "dft", "energy_above_hull_meV_per_atom": 56}, "notes_on_the_results": {"notes": ["By their coarse meshes of k-points, the list's energies can be several meV off.", "Spins are opposed in all of the Cr–Cr pairs at 2.71 Å and in none at 3.83 Å.", "This is the lowest state found from 16 collinear starts. The list's distances and energies, per Cr, are from rougher runs with fewer k-points, on one structure close to the final one. With the two compared states relaxed and with the full k-points, this state lies 184 meV per Cr below parallel spins. The list leaves out further states, from +3.5 up."]}}